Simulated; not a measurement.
{"formula": "CmZnSbO", "space_group": "P4/nmm", "property": "relaxed structure and formation energy", "method": {"name": "r²SCAN", "program": "dft", "known_error": "On compounds of Pa to Cm in our tests, with or without rVV10, it missed over 50 measured formation enthalpies by 0.07 to 0.08 eV per atom and 147 volumes by 2.2% on average."}, "notes": ["DFT took every step of the relaxation. No distortion of lower symmetry was looked for, except any that an order of spins or orbitals brings, so the crystal may be unstable against one.", "The values with spin–orbit coupling rest on a further run, with no atom moved and the spins started along c. All the others leave it out. With Pa to Cm we haven't tested the coupling's effect on the formation energy against measurement, and it can differ much between functionals and between programs.", "The hull is built from a list of measured and predicted phases of these elements, in the same method. Most of those were relaxed by a learned potential and then loosely by DFT, which in a few left the potential's cell as it was.", "In our tests the cohesive energies of Th to Cm missed by up to 1 eV per atom.", "The density takes Cm's mass number as 247.", "Our list of phases has no other structure of this formula, so none was compared.", "Nearly all the compounds of Cm from which the hull is built are copies of like elements' compounds, so a missing competing phase is likelier than usual.", "Curium has no stable isotope, so this crystal is radioactive.", "Its two gaps alone don't show whether spin–orbit coupling has inverted the bands.", "With spin–orbit coupling a gap in r²SCAN is usually too narrow, unless the bands are inverted, so it needn't be nearer the real one than the gap without.", "r²SCAN can choose the wrong magnetic order, or give one to a crystal that really has none."], "caution": "Some of these results are doubtful; see the notes after them.", "values": {"formation_energy_eV_per_atom": -1.767, "energy_above_hull_meV_per_atom": 0, "cohesive_energy_eV_per_atom": 4.43, "band_gap_eV": 0.5, "gap_is_direct": true, "least_direct_gap_eV": 0.5, "density_g_per_cm3": 9.23, "volume_Å3_per_atom": 20.25, "magnetic_order": "antiferromagnetic", "kind_of_order_is_decided_in_this_method": true, "net_moment_μB_per_formula_unit": 0.0, "formation_energy_with_spin_orbit_eV_per_atom": -1.749, "band_gap_with_spin_orbit_eV": 0.25, "dimensions_of_bonding": 3, "is_polar": false, "nearest_neighbours_Å": {"Cm–O": 2.35, "Zn–Sb": 2.7}, "neighbours": {"Cm": "4 O at 2.35 Å and 4 Sb at 3.48 Å [1 more Sb at 4.12 Å]", "Zn": "4 Sb at 2.70 Å and 4 Zn at 2.92 Å", "Sb": "4 Zn at 2.70 Å and 4 Cm at 3.48 Å [1 more Cm at 4.12 Å]", "O": "4 Cm at 2.35 Å [OCm₄ tetrahedron, angles 103 to 123°]"}, "shortest_distances_of_other_pairs_Å": {"Cm–Cm": 3.68}, "lowest_mixture_of_other_formulas": [{"formula": "Cm2SbO2", "space_group": "I4/mmm", "share_of_atoms": 0.625, "formation_energy_eV_per_atom": -2.753, "structure_is_by_analogy": true}, {"formula": "ZnSb2", "space_group": "P2_1/c", "share_of_atoms": 0.188, "formation_energy_eV_per_atom": -0.097, "structure_is_by_analogy": true}, {"formula": "Zn", "share_of_atoms": 0.188}], "energy_above_that_mixture_meV_per_atom": -28}, "structure": {"origin_choice": 2, "cell": {"a": 4.129, "c": 9.503}, "sites": [["Cm", "2c", 0.25, 0.25, 0.3824], ["Zn", "2a", 0.75, 0.25, 0], ["Sb", "2c", 0.25, 0.25, 0.8161], ["O", "2b", 0.75, 0.25, 0.5]], "relaxed_in": "r²SCAN", "before_relaxation": {"source": "a guess, made by putting other elements into another crystal's structure, with its cell estimated from like compounds, by learned potentials and a fit to DFT's volumes", "space_group": "P4/nmm", "origin_choice": 2, "cell": {"a": 4.117, "c": 9.551}, "sites": [["Cm", "2c", 0.25, 0.25, 0.3864], ["Zn", "2a", 0.75, 0.25, 0], ["Sb", "2c", 0.25, 0.25, 0.8131], ["O", "2b", 0.75, 0.25, 0.5]]}}, "notes_on_the_results": {"notes": ["Through its 4 O, Cm shares edges with 4 Cm, and corners with 4 Cm (Cm–O–Cm 123°). That count leaves out Zn and Sb.", "The formation energy is relative to antiferromagnetic distorted double hcp Cm, hcp Zn, rhombohedral Sb and O₂ molecules.", "The relaxed crystal is itself among the listed phases, one built by analogy with a form of NdZnSbO.", "The band gap is direct, at Γ. The valence bands are as high at a point near k = (0.12, 0, 0), to within 0.01 eV. Here k is in the reciprocal axes of the conventional cell.", "In r²SCAN, a gap as narrow as this crystal's is often half the real one, or less."]}, "run_times": {"relaxation_and_ground_state": ["r²SCAN single point, 10 runs (spin-polarised): from 15 s (8 atoms, 64 k-points) to 63 s (8 atoms, 256 k-points) on 4 vCPUs (Intel Xeon), summing to 5.2 min.", "r²SCAN single point, 2 runs (spin-polarised, light settings): 11 s (16 atoms, 54 k-points) and 49 s (32 atoms, 32 k-points) on 16 vCPUs (Intel Xeon).", "r²SCAN relaxation, 2 runs (8 atoms, 100 k-points, spin-polarised): 1.9 min (7 steps) and 2.2 min (6 steps) on 4 vCPUs (Intel Xeon).", "r²SCAN single point with band energies (8 atoms, 256 k-points, bands at 92 k-points, spin-polarised): 36 s on 16 vCPUs (Intel Xeon).", "r²SCAN single point with band energies, 2 runs (8 atoms, spin-polarised): 32 s (72 k-points, bands at 11 k-points) and 42 s (256 k-points, bands at 10 k-points) on 4 vCPUs.", "r²SCAN+SOC single point with band energies (8 atoms, 72 k-points, bands at 11 k-points): 2.5 min on 4 vCPUs (Intel Xeon).", "r²SCAN+SOC single point with band energies (8 atoms, 72 k-points, with a search for the band edges over many further k-points): 2.1 min on 16 vCPUs (Intel Xeon).", "Together these used 1.9 vCPU-hours."]}}